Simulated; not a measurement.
{"formula": "Ca2LaSi6", "space_group": "P6/mmm", "property": "relaxed structure and formation energy", "method": {"name": "r²SCAN", "program": "dft", "known_error": "On alloys and other crystals with few anions or none in our tests, it missed measured formation enthalpies by 0.05 eV per atom and volumes by 1.5% on average. Its competing phases and elements may have used any of our builds. Put on one zero, their energies agreed within 0.13 meV per atom in nine of ten, but about one magnetic run in fifty ended in another state."}, "notes": ["A learned potential took the relaxation's first steps, and DFT finished it. No distortion of lower symmetry was looked for, except any that an order of spins or orbitals brings, so the crystal may be unstable against one.", "The hull is built from a list of measured and predicted phases of these elements, in the same method. Most of those were relaxed by a learned potential and then loosely by DFT, which in a few left the potential's cell as it was.", "The states at the Fermi level are averaged over about 0.1 eV.", "The formation energy is relative to fcc Ca, double hcp La and diamond Si.", "Our list of phases has no other structure of this formula, so none was compared."], "caution": "Some of these results are doubtful; see the notes after them.", "structure": {"cell": {"a": 7.073, "c": 4.348}, "sites": [["Ca", "2c", "1/3", "2/3", 0], ["La", "1a", 0, 0, 0], ["Si", "6k", 0.3343, 0, 0.5]], "relaxed_in": "r²SCAN", "before_relaxation": {"source": "a calculated one from the Alexandria database", "space_group": "P6/mmm", "cell": {"a": 7.086, "c": 4.342}, "sites": [["Ca", "2c", "1/3", "2/3", 0], ["La", "1a", 0, 0, 0], ["Si", "6k", 0.3342, 0, 0.5]]}}, "values": {"formation_energy_eV_per_atom": -0.45, "energy_above_hull_meV_per_atom": 72, "cohesive_energy_eV_per_atom": 4.46, "band_gap_eV": 0.0, "states_at_fermi_level_per_eV_per_atom": 0.52, "unenhanced_sommerfeld_coefficient_mJ_per_K2_per_mol_of_atoms": 1.21, "density_g_per_cm3": 3.42, "volume_Å3_per_atom": 20.93, "magnetic_order": "none", "dimensions_of_bonding": 3, "is_polar": false, "nearest_neighbours_Å": {"Si–Si": 2.34, "Ca–Si": 3.2, "La–Si": 3.21}, "neighbours": {"Ca": "12 Si at 3.20 Å", "La": "12 Si at 3.21 Å", "Si": "3 Si (1 at 2.34 and 2 at 2.36 Å), 4 Ca at 3.20 Å and 2 La at 3.21 Å"}, "lowest_mixture_of_other_formulas": [{"formula": "CaLaSi4", "space_group": "I-4m2", "share_of_atoms": 0.667, "formation_energy_eV_per_atom": -0.568, "structure_is_from": "the Materials Project"}, {"formula": "CaSi2", "space_group": "R-3m", "share_of_atoms": 0.333, "formation_energy_eV_per_atom": -0.431, "structure_is_from": "the Materials Project"}], "energy_above_that_mixture_meV_per_atom": 72}, "notes_on_the_results": {"notes": ["In a separate calculation of its elastic constants at 0 K, a strain lowered the structure's energy, so it came out mechanically unstable. These values are for it undistorted.", "No moments survive from a start with parallel spins."]}, "run_times": {"relaxation_and_ground_state": ["The learned potential PET-MAD, first guess at the structure, which DFT may not use (9 atoms): 13 s on 4 vCPUs (AMD EPYC).", "r²SCAN single point, 4 runs (9 atoms): from 7 s (200 k-points, light settings) to 14 s (200 k-points, spin-polarised, light settings) on 4 vCPUs (Intel Xeon), summing to 41 s.", "r²SCAN relaxation (9 atoms, 243 k-points, 5 steps): 12 s on 4 vCPUs (Intel Xeon).", "r²SCAN relaxation (9 atoms, 588 k-points, 5 steps): 9 s on 16 vCPUs (AMD EPYC).", "r²SCAN single point with band energies (9 atoms, 324 k-points, bands at 130 k-points): 6 s on 16 vCPUs (AMD EPYC).", "Together these used 8.4 vCPU-minutes."]}}